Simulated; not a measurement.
{"property": "migration barrier of a dopant or an impurity", "host": "HfZrO4", "host_structure": "ordered ferroelectric", "guest": "Mn", "defect": "interstitial Mn", "charge": 0, "unpaired_electrons": 1, "choice_of_charge": "A rough first look in r²SCAN tried the charges +3, +2, +1 and 0. This one was taken as the lowest of those over part of the gap. It needn't be the stable one at a given Fermi level.", "definition": "The highest point of the lowest path that was found on which the guest can travel without end in at least one direction, counted from the defect's lowest form (a form is a relaxed local minimum), at a fixed charge and spin. As for diffusion in equilibrium, the path needn't pass through that form, though a guest that starts there has to get out of it first. The guest may take a host atom's site while that atom stays beside it (within 3.3 Å for the lowest form, unless the path has a lower one, and about 4.7 Å on the way, or 0.3 Å more in the larger cell). It leaves out the energy to form the defect, and any trapping at others.", "method": "Plane-wave PAW DFT in our DFT code, on the host's r²SCAN lattice, with the supercell fixed and all atoms free. Forms were relaxed from many starts and joined by climbing-image elastic bands, in r²SCAN at 420 eV, in 96 sites with one mean-value k-point. The search then went on from its low forms and hops in 240 sites with the Γ point. In all it took 264 relaxations and 165 bands in r²SCAN. r²SCAN's barrier is from single points on the deciding structures, at 520 eV with one mean-value k-point. HSE06's adds to each of those the change from r²SCAN to HSE06 in the 96-site cell, where both relaxed the forms and the bands. HSE06 had no search of its own. The number of unpaired electrons was held, and a path on which it changes could be lower. There is no zero-point, thermal, spin–orbit or added dispersion term.", "known_errors": "Against measured barriers of interstitials, r²SCAN missed 13 in covalent semiconductors, mostly silicon, by 0.11 eV on average (at worst 0.75 too low); 5 of H, Li and He in TiO₂, SnO₂ and In₂O₃ by 0.42 eV on average (at worst 1.15 too low); and 10 loosely measured ones, most in nitrides, by 0.43 eV on average (at worst 1.15 too low). HSE06 did about as well. None was of a halogen or in HfO₂, ZrO₂ or Al₂O₃, and a measured barrier can include trapping or be along a harder direction. The search can miss a lower form or path. A second one, with other random starts and twice the effort, moved 3 of 97 barriers by over 0.1 eV. VASP, on the same structures, came within 0.02 eV of 18 r²SCAN barriers of closed-shell defects in hosts with a gap, on average, and 0.11 at worst.", "doubts": ["Some of these results are doubtful; see the notes after them."], "migration_barrier_eV": {"r2SCAN": 2.36, "HSE06": 2.44}, "r2SCAN_barrier_is_for_travel": "along [1 0 0]", "directions": {"about": "These are r²SCAN's as relaxed, and those by extent count from form A. Directions and planes are in the conventional cell, and stand for their equivalents, which together may span more dimensions than one path does. All but the lowest had a lighter search, and so are upper bounds.", "r2SCAN_barriers_by_extent_of_travel_eV": {"along [1 0 0]": 2.36, "within the (0 1 0) plane": 2.56, "in all three dimensions": 3.53}}, "path": {"about": "Structures and energies here are r²SCAN's as relaxed, before the final single points, and energies count from form A. A letter stands for all of a form's copies by symmetry, and a hop may be taken either way. Up to five of the lowest forms are listed, with those on the path. Other atoms than those named may lie well off their sites.", "forms": {"A": {"r2SCAN_energy_eV": 0.0, "is": "Mn between the sites. Nearest to the guest are 5 O at 1.90 to 2.11 Å."}, "B": {"r2SCAN_energy_eV": 0.08, "is": "Mn between the sites. Nearest to the guest are 5 O at 1.95 to 2.05 Å and 1 Zr at 2.38 Å."}, "C": {"r2SCAN_energy_eV": 0.18, "is": "Mn between the sites. Nearest to the guest are 5 O at 1.91 to 2.13 Å."}, "D": {"r2SCAN_energy_eV": 0.26, "is": "Mn between the sites. Nearest to the guest are 5 O at 1.96 to 2.07 Å and 1 Hf at 2.43 Å."}, "E": {"r2SCAN_energy_eV": 0.97, "is": "Mn between the sites. Nearest to the guest are 5 O at 1.93 to 2.06 Å and 1 Zr at 2.37 Å."}}, "hops": [{"hop": 1, "between": ["C", "A"], "largest_moves": "Mn by 3.0 Å", "r2SCAN_energies_along_it_eV": [0.18, 0.4, 1.17, 1.88, 2.36, 1.98, 0.34, 0.0], "is_the_highest": true, "its_moments_or_occupations_change_on_the_way": true}, {"hop": 2, "between": ["C", "A"], "largest_moves": "Mn by 2.9 Å", "r2SCAN_energies_along_it_eV": [0.18, 0.78, 1.95, 2.26, 1.77, 1.05, 0.21, 0.0]}], "a_sequence_of_hops_that_repeats": [1, 2], "at_the_highest_saddle": "Nearest to the guest are 3 O at 1.87 to 2.08 Å and 1 Zr at 2.30 Å."}, "other_spins_with_energies_over_this_lowest_form": [{"unpaired_electrons": 3, "lowest_form_eV": {"r2SCAN": 0.14, "HSE06": -0.02}, "top_of_its_path_eV": {"r2SCAN": 1.76, "HSE06": 1.5}}], "r2SCAN_as_relaxed_by_sites_in_the_supercell_eV": {"96": 2.34, "240": 2.36, "96, for the larger cell's form and saddle": 2.34}, "structures": {"about": "The cells are the host's r²SCAN ones. The atoms are those within 4.5 Å of the guest, in Å from it, as r²SCAN relaxed them. The saddle needn't lie beside the lowest form.", "space_group": "Pc (7)", "conventional_cell_ang": [[5.079, 0.0, 0.0], [0.0, 5.051, 0.0], [-0.016, 0.0, 5.266]], "supercell_ang": [[10.173, -10.103, -5.266], [-10.173, -10.103, 5.266], [-5.046, -10.103, -10.531]], "lowest_form": ["Mn 0.00 0.00 0.00", "O -1.09 0.80 1.34", "O 1.11 -1.37 -0.85", "O -1.41 -1.25 -0.60", "O 1.54 1.24 -0.08", "O -0.88 1.36 -1.35", "Zr -0.14 -0.38 -2.41", "Zr -0.21 2.51 0.44", "Hf 2.40 -0.48 0.86", "Zr -0.12 -2.69 0.47", "Hf -2.82 -0.38 0.80", "Zr -0.11 -0.39 2.96", "O -1.48 -1.72 2.00", "O 1.22 -1.96 1.96", "O 1.71 0.60 2.55", "O 1.67 0.65 -2.80", "O -3.47 1.29 -0.16", "Hf 2.36 2.32 -1.86", "O 3.65 -1.39 -0.60", "O 1.12 3.32 1.83", "O 1.11 3.71 -0.81", "O -0.89 -3.68 -1.34", "Hf -2.72 2.31 -1.87", "O -1.45 -1.79 -3.31", "O 1.15 -1.76 -3.51", "O -1.48 3.76 -0.65", "Hf 2.40 -2.75 -1.86", "O 1.69 -3.76 -0.12", "O -1.46 3.38 2.03", "O -0.94 0.64 -4.05", "O -0.88 1.32 3.91", "O -3.96 -1.38 -0.81", "Hf -2.70 -2.74 -1.86", "O -3.49 0.64 2.51", "O 4.19 0.62 1.30", "O -3.41 0.63 -2.78"], "highest_saddle": ["Mn 0.00 0.00 0.00", "O -0.31 1.81 -0.37", "O 0.72 -1.55 0.87", "O 0.59 -0.58 -1.90", "Zr -1.56 0.52 -1.61", "Hf 1.42 0.33 1.86", "O -1.95 -1.29 -0.57", "O 2.37 1.44 0.22", "Hf 1.24 -2.34 -1.06", "O -2.01 -0.54 2.04", "Zr -1.33 -2.32 1.27", "O -2.69 1.45 0.15", "O -0.01 1.80 2.61", "O -0.11 1.72 -2.82", "Hf 1.24 2.87 -1.12", "Zr -1.32 2.80 1.21", "O 3.06 -1.31 -0.55", "O 0.48 -0.63 3.41", "O -0.07 -3.70 -0.01", "O 2.44 1.80 -2.46", "O 3.24 -0.58 2.14", "O 0.51 3.85 0.67", "Hf 1.21 0.43 -3.74", "O -2.13 -0.56 -3.29", "Zr 3.70 0.43 -1.39", "Zr -1.35 0.44 3.85", "O -0.05 -3.25 -2.65", "Hf -3.88 0.45 1.55", "O -2.61 1.80 2.79", "O -2.72 1.96 -2.57", "O -0.08 -3.30 2.67", "O 2.54 1.80 2.91", "O 3.05 -0.55 -3.20", "O -2.17 3.86 -0.53", "O 2.49 -3.71 0.15", "O -2.62 -3.64 0.18"]}, "notes_on_the_results": {"doubts": ["If the spin changes on the way, to 3 unpaired electrons, the barrier in r²SCAN could be as low as 1.76 eV. The crossing between the spins wasn't calculated.", "If the spin changes on the way, to 3 unpaired electrons, the barrier in HSE06 could be as low as 1.50 eV. The crossing between the spins wasn't calculated."]}, "warnings_in_any_run_including_those_set_aside": {"cutoff_below_recommended": "The cutoff of 420 eV is below the recommended 500 eV.", "changed_orbitals": "An atom's p, d or f electrons moved to other orbitals or atoms between two SCF runs.", "changed_spin": "The magnetic moment of an atom or the cell changed by 0.7 Bohr magnetons between two SCF runs.", "neb_electronic_states": "The barrier may be based on energies from two different electronic states.", "neb_end_point": "The last end point is at least 1.350 eV higher than another geometry on the same side of the energy maximum, so the barrier from this end point is underestimated.", "barrier_in_doubt": "The path is highest at an end point, so it has no barrier, to the accuracy of force_tolerance."}, "run_times": ["a first look at one charge, with several r²SCAN relaxations side by side, in our DFT code (97 atoms): 1,193 s on 16 vCPUs (AMD EPYC).", "a stretch of the search, which is many r²SCAN relaxations and elastic bands, in our DFT code, 22 runs (97 to 241 atoms): 2,828 to 8,892 s each on 16 vCPUs (AMD EPYC).", "r²SCAN single point, in our DFT code, 6 runs (97 atoms): 27 to 46 s each on 16 vCPUs (AMD EPYC).", "r²SCAN single point, at the higher cutoff and on the finer mesh, in our DFT code, 11 runs (241 atoms): 195 to 474 s each on 16 vCPUs (AMD EPYC).", "relaxations in r²SCAN and then in HSE06, in our DFT code, 5 runs (97 atoms): 408 to 529 s each on 16 vCPUs (AMD EPYC).", "elastic bands in r²SCAN and then in HSE06, with their ends' relaxations, in our DFT code, 6 runs (97 atoms): 2,360 to 3,752 s each on 16 vCPUs (AMD EPYC).", "elastic bands in r²SCAN and then in HSE06, with their ends' relaxations, in our DFT code, 3 runs (97 atoms): 2,853 to 3,262 s each on 32 vCPUs (AMD EPYC, Intel Xeon).", "HSE06 single point, in our DFT code, 2 runs (97 atoms): 160 to 268 s each on 16 vCPUs (AMD EPYC)."]}